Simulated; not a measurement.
{"formula": "AgCd2GaSe2S2", "space_group": "Cm", "property": "band gap under pressure", "method": {"name": "r²SCAN+rVV10, from cells of slightly less and more volume with the shape and atoms relaxed, at 0 K", "program": "dft", "known_error": "In our tests of r²SCAN on nine mostly stiff crystals without moments, the gap's dE/d ln V was on average 1.0 eV from the measured one and its dE/dP 7 meV per GPa, though a soft crystal's error per GPa can be many times that."}, "notes": ["The remaining notes are on the crystal's structure and ground state.", "r²SCAN+rVV10 puts Cu's and Ag's filled d levels too high, so such a compound's gap is typically 0.6 to 1.1 eV too narrow, and can close."], "caution": "The crystal's structure or ground state is in some doubt; see the notes after the results.", "values": {"gap_slope_with_pressure_meV_per_GPa": 27.7, "gap_slope_with_log_volume_eV": -1.43, "least_direct_gap_slope_with_log_volume_eV": -1.43, "hydrostatic_bulk_modulus_GPa": 51.8}, "structure": {"cell": {"a": 14.988, "b": 4.046, "c": 7.223, "beta": 115.86}, "sites": [["Ag", "2a", 0, 0, 0], ["Cd", "2a", 0.2117, 0, 0.882], ["Cd", "2a", 0.7344, 0, 0.4397], ["Ga", "2a", 0.4801, 0, 0.4591], ["Se", "2a", 0.3009, 0, 0.2993], ["Se", "2a", 0.8032, 0, 0.8294], ["S", "2a", 0.024, 0, 0.6654], ["S", "2a", 0.5487, 0, 0.2384]], "relaxed_in": "r²SCAN+rVV10", "starting_structure": "a calculated one from the Alexandria database"}, "ground_state": {"method": "r²SCAN+rVV10", "program": "dft", "energy_above_hull_meV_per_atom": 84, "band_gap_eV": 0.4, "magnetic_order": "none"}, "notes_on_the_results": {"notes": ["With 2% less and more volume (steps of 0.02 in ln V), and the shape and atoms relaxed, the pressure changes by +1.07 and −1.01 GPa, which is a bulk modulus of 51.8 GPa. Each 1% of volume changes a by 0.41%, b by 0.36% and c by 0.32%, and the angles too.", "The r²SCAN+rVV10 gap changes by +29 meV when squeezed and by −28 meV when stretched, so dE/d ln V is −1.43 eV and dE/dP is 27.7 meV per GPa.", "The gap stays direct, so the least direct gap has nearly the same slope.", "The remaining notes are on the crystal's structure and ground state.", "Learned potentials relaxed some other structures of this formula and put them higher, and DFT didn't calculate them, so one may still be lower."]}, "run_times": {"this_property": ["r²SCAN+rVV10 relaxation in a fixed cell, 9 runs (8 atoms, 200 k-points): from 21 s (3 steps) to 37 s (6 steps) on 16 vCPUs (AMD EPYC), summing to 4.3 min.", "r²SCAN+rVV10 single point with band energies, 3 runs (8 atoms, 135 k-points, bands at 34 k-points): 18 to 21 s each on 4 vCPUs (AMD EPYC), summing to 60 s.", "Together these used 72 vCPU-minutes."]}}